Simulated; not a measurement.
{"formula": "CdTeO3", "space_group": "Pnma", "property": "relaxed structure and ground state", "method": {"name": "vdW-DF2", "program": "VASP 6.6.1", "in_general": "The crystal is relaxed with density functional theory in VASP, a plane-wave PAW code, using vdW-DF2, a nonlocal van der Waals functional, with spin. DFT starts from a learned potential's guess (PET-MAD or PET-OMat) where that lies near the starting structure, and from the starting structure too where the guess goes far. A few collinear magnetic orders are tried wherever a moment survives, and the relaxation keeps the starting symmetry unless such an order lowers it. All this is at 0 K, for perfectly ordered crystals, without zero-point energy, spin–orbit coupling or a Hubbard U. VASP gives the energies, forces and stresses, and our own optimiser moves the atoms and the cell, with the stress corrected for the finite cutoff."}, "values": {"volume_Å3_per_atom": 16.66, "density_g_per_cm3": 5.74, "formation_energy_eV_per_atom": -1.25, "band_gap_eV": 2.44, "least_direct_gap_eV": 2.52, "magnetic_order": "none"}, "structure": {"cell": {"a": 7.787, "b": 14.958, "c": 11.439}, "sites": [["Cd", "8d", 0.0292, 0.0009, 0.2355], ["Cd", "8d", 0.2119, 0.1328, 0.9798], ["Te", "4c", 0.187, 0.25, 0.2318], ["Te", "4c", 0.4368, 0.25, 0.7338], ["Te", "8d", 0.1969, 0.0842, 0.5023], ["O", "4c", 0.1619, 0.25, 0.8544], ["O", "4c", 0.3418, 0.25, 0.0999], ["O", "8d", 0.0039, 0.65, 0.3343], ["O", "8d", 0.0525, 0.1521, 0.1714], ["O", "8d", 0.0859, 0.5975, 0.0803], ["O", "8d", 0.1377, 0.5222, 0.59], ["O", "8d", 0.2347, 0.5073, 0.8689]], "relaxed_in": "vdW-DF2", "starting_structure": "a measured one from the Crystallography Open Database", "before_relaxation": {"space_group": "Pnma", "cell": {"a": 7.458, "b": 14.522, "c": 11.046}, "sites": [["Cd", "8d", 0.0352, 0.0007, 0.2329], ["Cd", "8d", 0.2169, 0.133, 0.98], ["Te", "4c", 0.1909, 0.25, 0.2336], ["Te", "4c", 0.4254, 0.25, 0.7301], ["Te", "8d", 0.194, 0.085, 0.5002], ["O", "4c", 0.16, 0.25, 0.8448], ["O", "4c", 0.3478, 0.25, 0.0982], ["O", "8d", 0.0145, 0.6492, 0.3335], ["O", "8d", 0.0596, 0.1525, 0.1743], ["O", "8d", 0.0875, 0.5951, 0.074], ["O", "8d", 0.1376, 0.5192, 0.5932], ["O", "8d", 0.2314, 0.508, 0.8686]]}}, "measured": ["Measured at 293 K: a = 7.458 Å, b = 14.522 Å and c = 11.046 Å (Poupon et al., Dalton Transactions, 2017; COD 7041643). The relaxed volume is 11.4% larger. In the measured cell, the relaxed fractional coordinates put every atom within 0.11 Å of its measured place."], "notes_on_the_results": {"notes": ["Relaxed CdTeO₃: space group Pnma, 80 atoms in the primitive cell, 16.66 Å³ per atom, 5.74 g/cm³", "Neighbours: Cd1 has 6 O at 2.35 to 2.53 Å. Cd2 has 7 O at 2.30 to 2.78 Å. Te1 and Te3 have 3 O at 1.92 to 1.98 Å [TeO₃ trigonal pyramid]. Te2 has 3 O (2 at 1.94 and 1 at 2.02 Å) [TeO₃ trigonal pyramid]. O1, O2, O4, O5 and O6 have 1 Te at 1.92 to 2.02 Å and 2 Cd at 2.30 to 2.54 Å. O3 has 1 Te at 1.94 Å and 2 Cd at 2.53 and 2.78 Å. O7 has 1 Te at 1.98 Å and 3 Cd (1 at 2.38, 1 at 2.39 and 1 at 2.46 Å). The shortest Cd–Cd distance is 3.51 Å.", "Formation energy: −1.250 eV per atom, from hcp Cd (space group P6_3/mmc), trigonal Te (space group P3_121) and O₂ molecules.", "Magnetism: no moments survive from a start with parallel spins.", "Band gap (vdW-DF2): 2.44 eV, indirect, from Γ to a point near k = (0.28, 0, 0). At their nearest, the two edges' k-points lie 0.22 Å⁻¹ apart. The least direct gap is 2.52 eV, at a point near k = (0.19, 0, 0). Here k is in the reciprocal axes of the conventional cell."]}, "run_times": {"this_calculation": ["The learned potential PET-MAD, first guess at the structure, which DFT may not use (80 atoms): 26 s on 4 vCPUs (AMD EPYC).", "VASP, vdW-DF2 single point, 2 runs (80 atoms): 12 min (4 k-points, spin-polarised, light settings) and 29 min (16 k-points) on 32 vCPUs.", "The learned potential PET-OMat, finite-difference Hessian to precondition DFT's relaxation (80 atoms): 26 s on 4 vCPUs (AMD EPYC).", "VASP, vdW-DF2 relaxation (80 atoms, 4 k-points, 7 steps): 55 min on 32 vCPUs (AMD EPYC).", "VASP, vdW-DF2 single point with band energies (80 atoms, 12 k-points, bands at 81 k-points): 1.8 h on 32 vCPUs (AMD EPYC).", "Together these used 110 vCPU-hours."]}}